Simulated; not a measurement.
{"series": "Guests put into the same voids of amorphous TaN, in which only the guest changes", "guest": "Ir", "host": "amorphous TaN", "what": "One extra Ir atom, put in turn into each cell's roomiest void and the roomiest that lies 4.5 Å or more from that, and the lowest way that was found out of the place in which it comes to rest. That can be the site of a host atom, which it has pushed away. These are single hops, often uphill or with neighbours moving too, and not a path across the film.", "method": "Plane-wave PAW DFT in our DFT code, in neutral cells at the host's own lattice, with a Gaussian smearing of 0.1 eV and no vibrational terms. r²SCAN relaxed the atoms to about 0.025 eV/Å, and ran climbing-image elastic bands to 0.06, at the one k-point (¼, ¼, ¼) and without the program's default test that a top has only one unstable direction. Its energies are single points with a search for lower electronic states, on a shifted 2×2×2 mesh, with a smooth cutoff centred on 570 eV, and are extrapolated to no smearing. PBEsol and RPBE have the same structures, scaled to the host's volume in that functional, with no relaxation or search of their own, so a very low barrier can come out negative. They start from r²SCAN's state, or for a foreign guest from V to Ni afresh, with a moment on it.", "search": "The learned potential PET-MAD-S 1.6 let the guest fall, up to six times, to any lower state that it found within 2 Å or behind a barrier under 0.3 eV. It then pulled it in up to 16 directions until it rested in a well 2 Å or more away, and relaxed up to six of those paths. r²SCAN ran up to four of the lowest. From r²SCAN's start, another learned potential then made bands to up to 32 points around the guest, and r²SCAN ran up to three of the lowest. Where r²SCAN met a lower start, both searches proposed again from there, for up to six rounds in all. r²SCAN's lowest band from the last start that moves the guest 1.8 Å or more is given, with any that ends in a well preferred.", "definitions": "The solution energy is the cell's with the guest, less the host's and that of an atom of the guest's element. Where the host relaxed to a lower state once the guest was taken out, that state is the reference (host_settled_by_eV). The barrier is the path's top over its start, and the top over the element is the sum of those two. Any settling of the glass along the path counts in its top and end. Where the guest's resting place includes the chief moves of a still lower state, which the same cell reached once a guest was taken out in another run, that one is the reference (host_settled_in_another_run_by_eV). An element's reference is its crystal, relaxed in each functional: face-centred cubic Ir. A rate is (kT/h) exp(−barrier/kT), with that prefactor assumed, for a guest that is already at the start. It ignores the hop back, and so is no rate of diffusion. Neighbours lie within 0.45 Å of the sum of the two covalent radii. Charges and volumes are Bader's, and are null where the program warned of unstable basins at or beside the guest, and for Be, whose charges proved erratic. Moments are Hirshfeld's, and in a host that is otherwise no magnet a small one on the cell alone may be an artefact. atoms_near lists those within 3.6 Å of the guest, by their x, y and z from it in Å. band is at the one k-point, and gives each image's distance of the guest from its start in Å, and its energy in eV. Of the other bands, an unfinished one was usually stopped as too high, so its top is no saddle, and one to no well ends under 0.05 eV below its top. band's_warnings are the program's own codes. estimated_change_at_a_relaxed_volume_eV comes from the pressures and the bulk modulus, and isn't included in any value.", "lab_check": "This missed its check. It rests on three loose measurements of Cu's activation energy, with a mark of 25% on average. The last probably includes the energy of solution, and our mean top over the element is 58% under it. We found no value that we could use for amorphous Ta–N, Ta–Si–N, Ti–Si–N, W–N or a carbide. In 32 scored cases in metallic glasses the same barrier was on average 53% off, and too low in all. So these single hops' barriers and rates shouldn't be taken for those of long-range diffusion. No solution energy was checked.", "known_errors": "Sites differ, so in nitrides and carbides a case's mean solution energy has a standard error of about 0.24 eV (34% of its typical size), and its mean barrier one of 0.23 eV (18%). In other hosts those are 0.16 eV (26%) and 0.18 eV (16%). A missed path leaves a barrier too high, and a missed site leaves a solution energy too high and usually its barrier too low. A settling of the glass that no run exposed counts as binding, and leaves a solution energy too low. The later rounds of the search lowered the first round's top by over 0.1 eV in 161 of 791 voids. In 5% of hops the motion across the top is chiefly the host's, so the barrier of the guest's own step may differ. In 15 cases, a search twice as hard from another seed moved 90 solution energies by a mean of 0.24 eV (31% of their mean size): 22 down and 14 up by over 0.1 eV, and at worst by 2.0. It moved 88 barriers by a mean of 0.29 eV (22% of their mean size): 22 down and 24 up by over 0.1 eV, and at worst by 2.5. It moved those 15 cases' mean barriers by a mean of 0.16 eV (12% of their mean size). Going from the one k-point to the mesh moved 1309 barriers of voids and vacancies by a mean of 0.05 eV (5% of their mean size), and a 3×3×3 mesh then moved 16 voids' barriers by a mean of 0.02 eV (1% of their mean size). VASP's r²SCAN, on the same structures, differed from 23 barriers by a mean of 0.005 eV (0.5% of their mean size). The test of a top's order left 13 voids' barriers unchanged, 12 of them in metallic glasses. Three more, in trial cells of nitrides, gave no comparison, as the repeat found a lower start. No larger cell was tried.", "the_host": {"cells": "3 periodic cells with no surface, chosen from four or five for a low energy and no strong Bragg peak, though so small a cell can be partly ordered or demixed. Learned potentials quenched them from the melt (NEP89, under 1 GPa, at about 600 K/ps; PET-MAD-S 1.6 at about 300 K/ps), with springs to keep hot anions from pairing. The learned PET-MAD-S 1.6 annealed each briefly and kept whichever of 430 or more local disturbances, swaps of unlike atoms among them, lowered it, and r²SCAN relaxed it to about zero stress. Such a glass can still settle further, and a deposited film can be more porous, less pure or crystalline.", "atoms_in_a_cell": {"N": 56, "Ta": 56}, "in_r²SCAN_without_spin": {"density_g_cm3": 13.41, "one_cell's_rough_bulk_modulus_GPa": 250, "states_at_the_Fermi_level_per_eV_and_atom": 0.26, "mean_Bader_charges_e": {"N": -1.7, "Ta": 1.7}}}, "over_the_voids": {"solution_energy_eV": {"count": 6, "mean": {"PBEsol": 0.53, "RPBE": 0.8}, "r²SCAN's_range": [-0.77, 1.71], "r²SCAN's_standard_error": 0.35, "methods'_agreement_beyond_0.05_eV": {"on_each_member's_sign": {"agree": 6, "disagree": 0}, "on_each_pair's_order": {"agree": 15, "disagree": 0}}}, "barrier_eV": {"count": 6, "mean": {"r²SCAN": 1.82, "PBEsol": 1.8, "RPBE": 1.63}, "r²SCAN's_range": [0.53, 3.12], "r²SCAN's_standard_error": 0.34, "methods'_agreement_beyond_0.05_eV": {"on_each_member's_sign": {"agree": 6, "disagree": 0}, "on_each_pair's_order": {"agree": 13, "disagree": 1, "too_close_to_tell": 1}}}, "top_over_the_element_eV": {"count": 6, "mean": {"r²SCAN": 2.49, "PBEsol": 2.33, "RPBE": 2.43}, "r²SCAN's_range": [3.39], "r²SCAN's_standard_error": 0.19, "methods'_agreement_beyond_0.05_eV": {"on_each_member's_sign": {"agree": 6, "disagree": 0}, "on_each_pair's_order": {"agree": 9, "disagree": 2, "too_close_to_tell": 4}}}}, "voids": [{"cell": 1, "doubts": ["Some of these results are doubtful; see the notes after them."], "solution_energy_eV": {"r²SCAN": 0.41, "PBEsol": 0.05, "RPBE": 0.33}, "barrier_eV": {"r²SCAN": 2.04, "PBEsol": 2.36, "RPBE": 1.88}, "top_over_the_element_eV": {"r²SCAN": 2.44, "PBEsol": 2.42, "RPBE": 2.21}, "end_over_start_eV": {"r²SCAN": 1.85, "PBEsol": 2.46, "RPBE": 1.79}, "log10_of_the_hop's_rate_per_s": {"100 °C": {"r²SCAN": -14.6, "PBEsol": -19.0, "RPBE": -12.5, "spread": 6.5}, "400 °C": {"r²SCAN": -2.1, "PBEsol": -4.5, "RPBE": -0.9, "spread": 3.6}}, "in_r²SCAN": {"start's_distance_from_the_void_Å": 0.5, "at_the_start": {"neighbours": {"N": {"count": 1, "shortest_Å": 2.28, "mean_Å": 2.28}, "Ta": {"count": 9, "shortest_Å": 2.51, "mean_Å": 2.93}}, "charge_e": -1.3, "volume_Å³": 22.2, "moment_μB": 0.0, "atoms_near": "N -2.17 -0.23 0.67; Ta 1.23 2.01 -0.88; Ta -2.01 1.45 -0.78; Ta -0.53 -0.15 -2.75; Ta 0.63 -2.50 -1.30; N -0.80 -2.80 0.24; N 1.95 -2.25 0.43; Ta -2.30 -1.77 -0.85; Ta -1.47 -1.73 2.02; Ta 1.07 1.43 2.53; N -0.56 -0.02 3.05; Ta 3.00 -0.78 -0.74; Ta -1.97 1.26 2.19; N 2.29 2.15 0.83; N 1.56 -1.12 -2.65; N -0.66 3.13 -0.89; N -0.47 2.78 2.11; N 0.71 1.62 -3.06; N 2.36 -0.19 2.62; N -1.03 -2.27 -2.56"}, "host_atoms_displaced_over_1_Å_at_the_start": {"N": 1}, "rise_in_the_cell's_pressure_on_insertion_GPa": 0.77, "estimated_change_at_a_relaxed_volume_eV": {"solution_energy": -0.01, "barrier": -0.11}, "at_the_top": {"neighbours": {"Ta": {"count": 8, "shortest_Å": 2.57, "mean_Å": 2.86}}, "charge_e": -1.16, "volume_Å³": 21.1, "moment_μB": 0.0, "atoms_near": "Ta 0.81 2.33 -0.70; Ta 0.50 -2.29 -1.21; N 1.70 -2.00 0.60; N -2.54 0.02 0.94; N -0.80 2.24 1.31; Ta -2.13 1.70 -0.46; Ta -0.97 0.24 -2.58; N -1.00 -2.56 0.37; Ta -2.49 -1.46 -0.60; Ta 2.85 -0.60 -0.63; Ta -1.58 -1.47 2.14; N 1.63 -1.05 -2.46; Ta 0.83 1.68 2.53; N -1.25 -1.83 -2.29; N 2.04 2.38 0.95; N -0.81 0.23 3.18; N 2.11 0.12 2.80"}, "moving_most_across_the_top": "N, 3.8 Å from the guest", "at_the_end": {"neighbours": {"N": {"count": 1, "shortest_Å": 2.16, "mean_Å": 2.16}, "Ta": {"count": 9, "shortest_Å": 2.39, "mean_Å": 2.95}}, "charge_e": -1.46, "volume_Å³": 23.8, "moment_μB": 0.0}, "jump_Å": 2.5, "neighbours_left_behind": 5, "other_atoms_that_moved_over_1_Å": ["N 3.0", "N 1.3"], "band": [[0.0, 0.0], [0.3, 0.42], [0.4, 0.32], [0.4, 2.04], [0.3, 1.57], [0.3, 1.37], [0.4, 1.33], [1.1, 1.68], [1.7, 1.56], [2.0, 1.88], [2.5, 1.92]], "band's_warnings": ["neb_end_point"], "other_bands'_tops_eV": ["2.17", "2.64 (unfinished)", "2.99 (unfinished)"], "moved_with_spin": false, "rise_in_the_cell's_pressure_from_start_to_top_GPa": 1.87}, "notes_on_the_results": {"doubts": ["The motion across the top is chiefly that of other atoms, so the barrier of the hopping atom's own step may differ."]}}, {"cell": 1, "solution_energy_eV": {"r²SCAN": -0.77, "PBEsol": -0.6, "RPBE": -0.59}, "barrier_eV": {"r²SCAN": 3.12, "PBEsol": 2.87, "RPBE": 2.84}, "top_over_the_element_eV": {"r²SCAN": 2.34, "PBEsol": 2.27, "RPBE": 2.24}, "end_over_start_eV": {"r²SCAN": 2.2, "PBEsol": 2.19, "RPBE": 1.94}, "log10_of_the_hop's_rate_per_s": {"100 °C": {"r²SCAN": -29.2, "PBEsol": -25.9, "RPBE": -25.4, "spread": 3.8}, "400 °C": {"r²SCAN": -10.2, "PBEsol": -8.4, "RPBE": -8.1, "spread": 2.1}}, "host_settled_in_another_run_by_eV": {"r²SCAN": 0.23}, "in_r²SCAN": {"start's_distance_from_the_void_Å": 0.4, "at_the_start": {"neighbours": {"N": {"count": 2, "shortest_Å": 2.2, "mean_Å": 2.25}, "Ta": {"count": 9, "shortest_Å": 2.5, "mean_Å": 3.01}}, "charge_e": -1.05, "volume_Å³": 21.4, "moment_μB": 0.0}, "host_atoms_displaced_over_1_Å_at_the_start": {"N": 3}, "rise_in_the_cell's_pressure_on_insertion_GPa": 1.23, "estimated_change_at_a_relaxed_volume_eV": {"solution_energy": -0.04, "barrier": -0.03}, "at_the_top": {"neighbours": {"N": {"count": 2, "shortest_Å": 2.23, "mean_Å": 2.38}, "Ta": {"count": 6, "shortest_Å": 2.49, "mean_Å": 2.7}}, "charge_e": -1.12, "volume_Å³": 21.7, "moment_μB": 0.0}, "moving_most_across_the_top": "the guest", "at_the_end": {"neighbours": {"N": {"count": 2, "shortest_Å": 1.99, "mean_Å": 2.07}, "Ta": {"count": 7, "shortest_Å": 2.45, "mean_Å": 2.8}}, "charge_e": -1.02, "volume_Å³": 22.1, "moment_μB": 0.0}, "jump_Å": 2.39, "neighbours_left_behind": 7, "other_atoms_that_moved_over_1_Å": ["Ta 1.2", "N 1.2"], "band": [[0.0, 0.0], [0.0, 0.07], [0.1, 0.49], [0.5, 1.41], [1.0, 2.37], [1.6, 3.21], [1.8, 2.93], [1.9, 2.79], [2.0, 2.71], [2.3, 2.35], [2.4, 2.28]], "other_bands'_tops_eV": ["3.35", "3.66", "3.35 (to no well)", "3.62 (unfinished)", "4.89 (unfinished)"], "moved_with_spin": false, "rise_in_the_cell's_pressure_from_start_to_top_GPa": 0.55}}, {"cell": 2, "doubts": ["Some of these results are doubtful; see the notes after them."], "solution_energy_eV": {"PBEsol": 0.43}, "barrier_eV": {"PBEsol": 1.44, "RPBE": 1.48}, "top_over_the_element_eV": {"PBEsol": 1.87, "RPBE": 2.15}, "end_over_start_eV": {"PBEsol": 1.35, "RPBE": 1.28}, "log10_of_the_hop's_rate_per_s": {"100 °C": {"r²SCAN": -8.1, "PBEsol": -6.5, "RPBE": -7.0, "spread": 1.6}, "400 °C": {"r²SCAN": 1.5, "PBEsol": 2.4, "RPBE": 2.1, "spread": 0.9}}, "host_settled_by_eV": {"r²SCAN": 0.36}, "in_r²SCAN": {"start's_distance_from_the_void_Å": 3.0, "at_the_start": {"neighbours": {"N": {"count": 2, "shortest_Å": 2.0, "mean_Å": 2.04}, "Ta": {"count": 9, "shortest_Å": 2.51, "mean_Å": 2.94}}, "charge_e": -0.78, "volume_Å³": 20.6, "moment_μB": 0.0}, "host_atoms_displaced_over_1_Å_at_the_start": {"N": 1}, "rise_in_the_cell's_pressure_on_insertion_GPa": 1.92, "estimated_change_at_a_relaxed_volume_eV": {"solution_energy": -0.06, "barrier": 0.02}, "at_the_top": {"neighbours": {"N": {"count": 3, "shortest_Å": 2.06, "mean_Å": 2.13}, "Ta": {"count": 8, "shortest_Å": 2.56, "mean_Å": 3.03}}, "charge_e": -0.22, "volume_Å³": 19.9, "moment_μB": 0.0}, "moving_most_across_the_top": "the guest", "at_the_end": {"neighbours": {"N": {"count": 3, "shortest_Å": 2.05, "mean_Å": 2.15}, "Ta": {"count": 7, "shortest_Å": 2.59, "mean_Å": 2.86}}, "charge_e": -0.27, "volume_Å³": 18.6, "moment_μB": 0.0}, "jump_Å": 2.93, "neighbours_left_behind": 7, "other_atoms_that_moved_over_1_Å": [], "band": [[0.0, 0.0], [0.5, 0.64], [1.2, 1.24], [1.5, 1.24], [1.6, 0.69], [1.7, 1.12], [1.7, 1.09], [1.6, 0.78], [1.8, 0.82], [2.5, 1.5], [2.9, 1.29]], "other_bands'_tops_eV": ["1.73", "1.77", "1.95 (unfinished)", "1.92 (unfinished)"], "moved_with_spin": false, "rise_in_the_cell's_pressure_from_start_to_top_GPa": -0.27}, "notes_on_the_results": {"doubts": ["The host settled by 0.4 eV around this guest, so its cell is no longer quite the one that other guests met."]}}, {"cell": 2, "solution_energy_eV": {"r²SCAN": 1.71, "PBEsol": 1.62, "RPBE": 1.9}, "barrier_eV": {"r²SCAN": 0.53, "PBEsol": 0.29, "RPBE": 0.34}, "top_over_the_element_eV": {"r²SCAN": 2.24, "PBEsol": 1.91, "RPBE": 2.24}, "end_over_start_eV": {"r²SCAN": 0.13, "PBEsol": 0.15, "RPBE": -0.09}, "log10_of_the_hop's_rate_per_s": {"100 °C": {"r²SCAN": 5.7, "PBEsol": 9.0, "RPBE": 8.2, "spread": 3.3}, "400 °C": {"r²SCAN": 9.2, "PBEsol": 11.0, "RPBE": 10.6, "spread": 1.8}}, "in_r²SCAN": {"start's_distance_from_the_void_Å": 1.2, "at_the_start": {"neighbours": {"N": {"count": 2, "shortest_Å": 2.06, "mean_Å": 2.07}, "Ta": {"count": 7, "shortest_Å": 2.6, "mean_Å": 2.87}}, "charge_e": -0.43, "volume_Å³": 19.4, "moment_μB": 0.0, "atoms_near": "N 0.93 -1.82 -0.26; N -1.68 1.20 0.30; Ta -0.29 -1.85 1.80; Ta -0.32 2.63 -0.11; Ta -0.95 -2.29 -1.17; Ta 1.97 -0.82 -1.76; N -1.08 0.02 2.58; N -0.72 -0.91 -2.68; Ta -2.72 -0.50 1.17; N 0.27 2.25 -2.01; Ta 2.49 -1.44 1.15; Ta 2.16 1.92 -1.42; N 3.21 0.18 -0.25; N 1.70 2.71 0.50; N -2.75 -2.14 -0.33; N 1.75 1.29 2.82"}, "host_atoms_displaced_over_1_Å_at_the_start": {}, "rise_in_the_cell's_pressure_on_insertion_GPa": 1.07, "estimated_change_at_a_relaxed_volume_eV": {"solution_energy": -0.02, "barrier": -0.04}, "at_the_top": {"neighbours": {"N": {"count": 3, "shortest_Å": 2.04, "mean_Å": 2.09}, "Ta": {"count": 8, "shortest_Å": 2.6, "mean_Å": 2.96}}, "charge_e": -0.32, "volume_Å³": 18.7, "moment_μB": 0.0, "atoms_near": "N -0.11 0.88 1.84; N -0.18 0.88 -1.85; N 1.31 -1.28 -1.17; Ta -1.94 1.59 0.71; Ta 0.77 -2.56 0.39; Ta -0.84 -1.09 -2.44; Ta 1.33 2.14 1.25; Ta -0.96 -0.94 2.52; N 2.11 1.91 -0.62; Ta 1.94 0.46 -2.29; N -1.11 -2.65 1.21; N -2.83 -0.09 1.48; Ta -2.11 1.46 -2.25; Ta 0.47 3.03 -1.67; N -0.03 3.46 0.45; N 2.53 -2.04 1.35; Ta -3.41 -0.91 -0.58"}, "moving_most_across_the_top": "the guest", "at_the_end": {"neighbours": {"N": {"count": 2, "shortest_Å": 2.02, "mean_Å": 2.03}, "Ta": {"count": 9, "shortest_Å": 2.4, "mean_Å": 3.0}}, "charge_e": -0.53, "volume_Å³": 19.3, "moment_μB": 0.0}, "jump_Å": 2.8, "neighbours_left_behind": 5, "other_atoms_that_moved_over_1_Å": [], "band": [[0.0, 0.0], [0.7, 0.31], [1.2, 0.44], [1.5, 0.64], [2.3], [2.7, 0.31], [2.8, 0.15]], "other_bands'_tops_eV": ["0.67", "0.70", "0.64 (to no well)", "1.44 (unfinished)"], "moved_with_spin": false, "rise_in_the_cell's_pressure_from_start_to_top_GPa": 0.71}}, {"cell": 3, "solution_energy_eV": {"r²SCAN": 1.34, "PBEsol": 1.2, "RPBE": 1.46}, "barrier_eV": {"r²SCAN": 2.05, "PBEsol": 2.11, "RPBE": 1.84}, "top_over_the_element_eV": {"r²SCAN": 3.39, "PBEsol": 3.31, "RPBE": 3.3}, "end_over_start_eV": {"r²SCAN": 0.81, "PBEsol": 0.84, "RPBE": 0.57}, "log10_of_the_hop's_rate_per_s": {"100 °C": {"r²SCAN": -14.8, "PBEsol": -15.6, "RPBE": -11.9, "spread": 3.7}, "400 °C": {"r²SCAN": -2.2, "PBEsol": -2.7, "RPBE": -0.6, "spread": 2.1}}, "in_r²SCAN": {"start's_distance_from_the_void_Å": 1.3, "at_the_start": {"neighbours": {"N": {"count": 2, "shortest_Å": 1.97, "mean_Å": 1.99}, "Ta": {"count": 7, "shortest_Å": 2.54, "mean_Å": 2.88}}, "charge_e": -0.57, "volume_Å³": 20.0, "moment_μB": 0.0, "atoms_near": "N 0.60 -1.38 -1.28; N -0.88 1.05 1.46; Ta 2.41 0.69 -0.40; Ta 1.28 0.43 2.34; Ta -0.18 2.74 0.37; Ta 1.02 -2.66 0.47; Ta -1.34 -1.00 2.37; N -1.02 -2.51 1.07; Ta 0.54 0.07 -2.90; N 2.82 -1.37 0.17; N -3.16 0.04 -0.83; N -1.46 0.87 -2.91; Ta -3.08 1.09 0.90"}, "host_atoms_displaced_over_1_Å_at_the_start": {"N": 1}, "rise_in_the_cell's_pressure_on_insertion_GPa": 1.41, "estimated_change_at_a_relaxed_volume_eV": {"solution_energy": -0.04, "barrier": -0.05}, "at_the_top": {"neighbours": {"N": {"count": 2, "shortest_Å": 2.1, "mean_Å": 2.32}, "Ta": {"count": 8, "shortest_Å": 2.41, "mean_Å": 2.9}}, "charge_e": -0.9, "volume_Å³": 20.3, "moment_μB": 0.0}, "moving_most_across_the_top": "the guest", "at_the_end": {"neighbours": {"N": {"count": 2, "shortest_Å": 2.07, "mean_Å": 2.07}, "Ta": {"count": 9, "shortest_Å": 2.63, "mean_Å": 2.85}}, "charge_e": -0.94, "volume_Å³": 19.6, "moment_μB": 0.0}, "jump_Å": 2.38, "neighbours_left_behind": 5, "other_atoms_that_moved_over_1_Å": [], "band": [[0.0, 0.0], [0.2, 0.15], [0.8, 0.8], [1.0, 1.05], [1.3, 1.42], [1.8, 2.0], [2.1, 1.89], [2.2, 1.56], [2.3, 1.17], [2.4, 0.84]], "other_bands'_tops_eV": ["2.13 (unfinished)", "2.17 (unfinished)", "3.08 (unfinished)"], "proposed_paths_that_gave_no_band": 1, "moved_with_spin": false, "rise_in_the_cell's_pressure_from_start_to_top_GPa": 0.82}}, {"cell": 3, "barrier_eV": {"PBEsol": 1.71, "RPBE": 1.41}, "end_over_start_eV": {"PBEsol": 1.02, "RPBE": 0.57}, "log10_of_the_hop's_rate_per_s": {"100 °C": {"r²SCAN": -8.8, "PBEsol": -10.3, "RPBE": -6.2, "spread": 4.1}, "400 °C": {"r²SCAN": 1.1, "PBEsol": 0.3, "RPBE": 2.6, "spread": 2.3}}, "in_r²SCAN": {"start's_distance_from_the_void_Å": 0.3, "at_the_start": {"neighbours": {"N": {"count": 2, "shortest_Å": 2.02, "mean_Å": 2.08}, "Ta": {"count": 8, "shortest_Å": 2.59, "mean_Å": 2.87}}, "charge_e": -0.75, "volume_Å³": 18.4, "moment_μB": 0.0, "atoms_near": "N 2.01 0.11 -0.17; N -1.67 -0.21 1.31; Ta -1.16 -1.22 -1.98; Ta 1.83 -1.45 1.23; Ta -2.21 1.47 -0.04; Ta -0.19 1.64 2.12; Ta 0.31 2.26 -1.43; N 0.72 -2.46 -1.04; Ta 1.95 -0.97 -1.96; N -0.74 2.90 0.42; N 0.09 -2.71 1.76; Ta -0.63 -1.12 3.00; N -2.90 -0.13 -1.71; N 1.72 1.07 -2.75; Ta -2.96 -1.75 0.74; N -2.23 -2.59 -0.90"}, "host_atoms_displaced_over_1_Å_at_the_start": {"N": 2}, "rise_in_the_cell's_pressure_on_insertion_GPa": 0.8, "estimated_change_at_a_relaxed_volume_eV": {"solution_energy": -0.01, "barrier": -0.1}, "at_the_top": {"neighbours": {"N": {"count": 1, "shortest_Å": 2.03, "mean_Å": 2.03}, "Ta": {"count": 9, "shortest_Å": 2.35, "mean_Å": 2.95}}, "charge_e": -0.96, "volume_Å³": 20.1, "moment_μB": 0.0, "atoms_near": "N 1.72 -0.30 1.04; Ta -0.11 2.35 -0.09; Ta -1.35 -1.82 -0.94; N 1.88 -0.06 -1.87; Ta -2.32 0.80 1.09; Ta 2.02 -1.67 -0.60; N 0.51 -2.94 0.12; Ta -2.33 0.98 -1.74; N -0.87 2.32 1.83; Ta 2.87 1.11 -0.41; N -3.08 -0.69 -0.53; N -1.86 -0.70 2.58; N 1.94 2.46 0.87; Ta -0.33 0.89 3.19; Ta 1.56 -1.91 2.32; N 0.06 -2.03 -2.73; Ta 0.62 0.04 -3.40"}, "moving_most_across_the_top": "the guest", "at_the_end": {"neighbours": {"N": {"count": 1, "shortest_Å": 2.06, "mean_Å": 2.06}, "Ta": {"count": 7, "shortest_Å": 2.4, "mean_Å": 2.76}}, "charge_e": -1.27, "volume_Å³": 21.8, "moment_μB": 0.0}, "jump_Å": 2.83, "neighbours_left_behind": 7, "other_atoms_that_moved_over_1_Å": [], "band": [[0.0, 0.0], [0.1, 0.15], [0.4, 0.9], [0.7, 1.25], [0.9, 1.49], [1.3, 1.66], [1.8, 1.42], [2.1, 1.51], [2.5, 1.14], [2.8, 0.83]], "other_bands'_tops_eV": ["1.66", "1.66", "1.69", "1.69", "3.40 (unfinished)"], "moved_with_spin": false, "rise_in_the_cell's_pressure_from_start_to_top_GPa": 1.74}}], "run_times": ["a search for paths on the learned potential PET-MAD-S 1.6 (113 atoms): 4,282 s on 16 vCPUs (AMD EPYC).", "r²SCAN relaxations and elastic bands in our DFT code, for a guest in a void, 16 runs (113 atoms): 44 to 140 s each on one H200.", "searches for saddles and their ends with a learned potential, and not DFT, 8 runs (113 atoms): 70 to 162 s each on one shared H100.", "searches for lower electronic states, and single points in r²SCAN, PBEsol and RPBE, in our DFT code, 3 runs (112 to 113 atoms): 45 to 140 s each on one H100.", "a search for paths on the learned potential PET-MAD-S 1.6, 2 runs (113 atoms): 1,440 to 1,851 s each on 4 vCPUs (Intel Xeon).", "searches for lower electronic states, and single points in r²SCAN, PBEsol and RPBE, in our DFT code, 7 runs (112 to 113 atoms): 44 to 145 s each on one H200.", "r²SCAN relaxation of an element's crystal in our DFT code (1 atoms): 9 s on 8 vCPUs (AMD EPYC).", "PBEsol relaxation of an element's crystal in our DFT code (1 atoms): 7 s on 8 vCPUs (AMD EPYC).", "RPBE relaxation of an element's crystal in our DFT code (1 atoms): 7 s on 8 vCPUs (AMD EPYC)."]}